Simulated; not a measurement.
{"formula": "V2(PO4)(P2O7)", "space_group": "P-1", "property": "relaxed structure and formation energy", "method": {"name": "r²SCAN+U (U = 1 eV on V)", "program": "dft", "known_error": "On oxides and halides with a U in our tests, it missed measured formation enthalpies by 0.03 eV per atom and volumes by 1% on average. Its competing phases and elements may have used one too. Put on one zero, their energies agreed within 0.13 meV per atom in nine of ten, but about one magnetic run in fifty ended in another state."}, "notes": ["A learned potential took the relaxation's first steps, and DFT finished it. No distortion of lower symmetry was looked for, except any that an order of spins or orbitals brings, so the crystal may be unstable against one.", "The hull is built from a list of measured and predicted phases of these elements, in the same method. Most of those were relaxed by a learned potential and then loosely by DFT, which in a few left the potential's cell as it was.", "The energies of the metals with a U, and of O₂, F₂ and Cl₂, each have a shift that is fitted to measured formation enthalpies.", "A label such as V1 counts that element's sites, in the structure's order.", "The formation energy is relative to V's fitted energy, black P (measured enthalpies usually start from red P or else from white P, which lies higher) and O₂'s fitted energy.", "In our tests on oxides, the gap in r²SCAN with a U missed measured ones by 0.5 eV on average, and was about as often too wide as too narrow.", "r²SCAN+U can choose the wrong magnetic order, or give one to a crystal that really has none.", "With a U, an order of the d orbitals can distort a crystal far more than it really does."], "caution": "Some of these results are doubtful; see the notes after them.", "values": {"formation_energy_eV_per_atom": -2.496, "energy_above_hull_meV_per_atom": 8, "band_gap_eV": 0.27, "gap_is_direct": false, "least_direct_gap_eV": 0.29, "density_g_per_cm3": 3.12, "volume_Å3_per_atom": 12.32, "magnetic_order": "ferromagnetic", "kind_of_order_is_decided_in_this_method": false, "net_moment_μB_per_formula_unit": 3.0, "dimensions_of_bonding": 3, "is_polar": false, "nearest_neighbours_Å": {"P–O": 1.5, "V–O": 1.78}, "neighbours": {"V1": "6 O at 1.78 to 2.13 Å [VO₆ octahedron, uneven bonds, angles 78 to 95°]", "V2": "6 O at 1.90 to 2.12 Å [VO₆ octahedron, uneven bonds, angles 81 to 95°]", "P1, P2 and P3": "4 O at 1.50 to 1.61 Å", "O1, O2, O3, O5, O6, O8 and O9": "1 P at 1.50 to 1.57 Å and 1 V at 1.78 to 1.99 Å (P–O–V 129 to 160°)", "O4 and O10": "1 P at 1.53 to 1.57 Å and 2 V at 2.04 to 2.13 Å", "O7": "1 P at 1.50 Å and 1 V at 2.01 Å (P–O–V 134°)", "O11": "2 P at 1.59 and 1.61 Å (128° apart)"}, "shortest_distances_of_other_pairs_Å": {"V–V": 3.21}, "lowest_mixture_of_other_formulas": [{"formula": "VP2O7", "space_group": "P-1", "share_of_atoms": 0.625, "formation_energy_eV_per_atom": -2.462, "structure_is_from": "Alexandria"}, {"formula": "VPO4", "space_group": "Cmcm", "share_of_atoms": 0.375, "formation_energy_eV_per_atom": -2.574, "structure_is_from": "the Materials Project"}], "energy_above_that_mixture_meV_per_atom": 8}, "structure": {"cell": {"a": 7.157, "b": 7.18, "c": 8.823, "alpha": 70.61, "beta": 71.27, "gamma": 71.92}, "sites": [["V", "2i", 0.1096, 0.1418, 0.036], ["V", "2i", 0.3679, 0.3871, 0.4585], ["P", "2i", 0.0401, 0.4567, 0.2532], ["P", "2i", 0.3237, 0.9503, 0.7115], ["P", "2i", 0.4578, 0.8336, 0.2093], ["O", "2i", 0.0108, 0.6415, 0.0988], ["O", "2i", 0.0519, 0.2661, 0.2058], ["O", "2i", 0.1399, 0.5172, 0.6029], ["O", "2i", 0.1471, 0.9666, 0.8713], ["O", "2i", 0.2361, 0.4542, 0.2852], ["O", "2i", 0.2555, 0.8973, 0.164], ["O", "2i", 0.2783, 0.125, 0.5677], ["O", "2i", 0.3657, 0.222, 0.9316], ["O", "2i", 0.3808, 0.7432, 0.6829], ["O", "2i", 0.4618, 0.6644, 0.3702], ["O", "2i", 0.4865, 0.0269, 0.2418]], "relaxed_in": "r²SCAN+U (U = 1 eV on V)", "before_relaxation": {"source": "a calculated one from the Materials Project", "space_group": "C2/c", "cell": {"a": 11.58, "b": 8.432, "c": 8.814, "beta": 114.1}, "sites": [["V", "8f", 0.1269, 0.2366, 0.0411], ["P", "4e", 0, 0.0401, 0.25], ["P", "8f", 0.1084, 0.4358, 0.7092], ["O", "4e", 0, 0.4828, 0.25], ["O", "8f", 0.0446, 0.3239, 0.5658], ["O", "8f", 0.0763, 0.0646, 0.8988], ["O", "8f", 0.0931, 0.1411, 0.2114], ["O", "8f", 0.1795, 0.4324, 0.1703], ["O", "8f", 0.1909, 0.3443, 0.8688]]}}, "notes_on_the_results": {"notes": ["The crystal's relaxation began in space group C2/c with 32 atoms in the primitive cell, and didn't keep that symmetry.", "Through its 6 O, each V shares an edge with 1 V, and corners with 6 P. Through its 4 O, P1 shares corners with 4 V. Through their 4 O, P2 and P3 each share corners with 4 V and 1 P (P–O–P 128°).", "Another structure of this formula, one from the Materials Project in space group C2/c, lies 1 meV per atom above the crystal, which counts as a tie, and has nearly the same volume.", "The magnetic order is undecided, since an order that lay near or below parallel spins in rougher runs has no final run on this structure.", "Occupations of the d shells' natural orbitals, out of 1 for each spin, with U = 1 eV on V: V1, majority 0.99, 0.32, 0.30, 0.26, 0.25 and minority 0.28, 0.25, 0.17 × 2, 0.09; V2, majority 0.98, 0.95, 0.25, 0.19, 0.15 and minority 0.21, 0.18, 0.11, 0.07, 0.06.", "The electrons with a U may settle in several states, and this is the lowest that a search found in this cell. The orbitals with a U have less symmetry than the starting structure, and the atoms were free to follow.", "The band gap is indirect, from a point near k = (0.43, 0.3, 0.22) to a point near k = (0.19, −0.12, 0.08). Both edges of the gap belong to the majority spin. The least direct gap within one spin lies at a point near k = (−0.31, 0.28, 0.32). Here k is in the reciprocal axes of the conventional cell."]}, "run_times": {"relaxation_and_ground_state": ["The learned potential PET-OMat, first guess at the structure, which DFT may not use (32 atoms): 15 s on 4 vCPUs (AMD EPYC).", "r²SCAN+U single point, 2 runs (32 atoms, 30 k-points, spin-polarised): 33 to 35 s each on 4 vCPUs.", "r²SCAN+U single point, 29 runs: from 6 s (32 atoms, 75 k-points, light settings) to 6.2 min (128 atoms, 72 k-points, spin-polarised) on 16 vCPUs, summing to 39 min.", "r²SCAN+U single point (32 atoms, 288 k-points, spin-polarised): 5 s on one H100 GPU.", "r²SCAN+U search for the lowest filling of the orbitals, 3 runs (32 atoms, spin-polarised, light settings): from 48 s (8 k-points) to 3.9 min (9 k-points) on 4 vCPUs, summing to 7.8 min.", "r²SCAN+U relaxation, 12 runs (spin-polarised): from 32 s (32 atoms, 48 k-points, 3 steps) to 17 min (128 atoms, 40 k-points, 8 steps) on 16 vCPUs (AMD EPYC), summing to 54 min.", "r²SCAN+U single point with band energies, 2 runs (32 atoms, 288 k-points, spin-polarised): 2.2 min (bands at 99 k-points) and 2.8 min (bands at 205 k-points) on 16 vCPUs (AMD EPYC).", "Together these used 27 vCPU-hours and 5 s of an H100."]}}